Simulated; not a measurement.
{"formula": "CuMg2Cl6", "space_group": "C2/m", "property": "relaxed structure and formation energy", "method": {"name": "r²SCAN+U+rVV10 (U = 3 eV on Cu)", "program": "dft", "known_error": "On oxides, oxysalts and halides of mono- and divalent Cu in our tests, each left out of the fit of its elements' energies, it missed measured formation enthalpies by 0.02 eV per atom on average. Its competing phases and elements may have used any of our builds. Put on one zero, their energies agreed within 0.13 meV per atom in nine of ten, but about one magnetic run in fifty ended in another state."}, "notes": ["DFT took every step of the relaxation. No distortion of lower symmetry was looked for, except any that an order of spins or orbitals brings, so the crystal may be unstable against one.", "The hull is built from a list of measured and predicted phases of these elements, in the same method. Most of those were relaxed by a learned potential and then loosely by DFT, which in a few left the potential's cell as it was.", "The energies of the metals with a U, and of O₂, F₂ and Cl₂, each have a shift that is fitted to measured formation enthalpies.", "A label such as Cl1 counts that element's sites, in the structure's order.", "The formation energy is relative to Cu's fitted energy, hcp Mg and Cl₂'s fitted energy.", "Our list of phases has no other structure of this formula, so none was compared.", "Its gap is called direct or indirect in the zone of the magnetic cell, which is twice as large as the crystal's primitive cell and folds its bands.", "In our tests on five chlorides and bromides, the gap in r²SCAN with a U was up to 1.5 eV too narrow.", "r²SCAN+U+rVV10 can choose the wrong magnetic order, or give one to a crystal that really has none."], "caution": "Some of these results are doubtful; see the notes after them.", "structure": {"cell": {"a": 13.17, "b": 3.638, "c": 8.42, "beta": 106.05}, "sites": [["Cu", "2a", 0, 0, 0], ["Mg", "4i", 0.3284, 0, 0.6774], ["Cl", "4i", 0.0328, 0, 0.283], ["Cl", "4i", 0.3066, 0, 0.3734], ["Cl", "4i", 0.365, 0, 0.9744]], "relaxed_in": "r²SCAN+U+rVV10 (U = 3 eV on Cu)", "before_relaxation": {"source": "a calculated one from the Alexandria database", "space_group": "C2/m", "cell": {"a": 13.862, "b": 3.667, "c": 9.319, "beta": 111.95}, "sites": [["Cu", "2a", 0, 0, 0], ["Mg", "4i", 0.3305, 0, 0.6739], ["Cl", "4i", 0.0335, 0, 0.2685], ["Cl", "4i", 0.3039, 0, 0.3905], ["Cl", "4i", 0.3679, 0, 0.9537]]}}, "values": {"formation_energy_eV_per_atom": -1.661, "energy_above_hull_meV_per_atom": 27, "band_gap_eV": 0.87, "gap_is_direct": false, "least_direct_gap_eV": 1.02, "density_g_per_cm3": 2.78, "volume_Å3_per_atom": 21.54, "magnetic_order": "antiferromagnetic", "kind_of_order_is_decided_in_this_method": false, "net_moment_μB_per_formula_unit": 0.0, "dimensions_of_bonding": 2, "is_polar": false, "nearest_neighbours_Å": {"Cu–Cl": 2.3, "Mg–Cl": 2.41}, "neighbours": {"Cu": "6 Cl (2 at 2.30 and 4 at 2.51 Å) [CuCl₆ octahedron]", "Mg": "6 Cl (1 at 2.41, 3 at 2.50 and 2 at 2.53 Å) [MgCl₆ octahedron, angles 86 to 96°]", "Cl1": "1 Cu at 2.30 Å and 2 Mg at 2.53 Å", "Cl2": "3 Mg at 2.50 Å", "Cl3": "1 Mg at 2.41 Å and 2 Cu at 2.51 Å"}, "shortest_distances_of_other_pairs_Å": {"Cu–Mg": 3.52, "Mg–Mg": 3.62, "Cu–Cu": 3.64}, "lowest_mixture_of_other_formulas": [{"formula": "MgCl2", "space_group": "R-3m", "share_of_atoms": 0.667, "formation_energy_eV_per_atom": -2.155, "structure_is_from": "the Materials Project"}, {"formula": "CuCl2", "space_group": "C2/m", "share_of_atoms": 0.333, "formation_energy_eV_per_atom": -0.754, "structure_is_from": "the Materials Project"}], "energy_above_that_mixture_meV_per_atom": 27, "lower_form_from_a_second_start": {"space_group": "P-1", "cell": {"a": 3.631, "b": 6.839, "c": 8.412, "alpha": 74.77, "beta": 89.36, "gamma": 76.75}, "sites": [["Cu", "1a", 0, 0, 0], ["Mg", "2i", 0.3195, 0.3376, 0.6731], ["Cl", "2i", 0.0549, 0.9324, 0.2905], ["Cl", "2i", 0.303, 0.265, 0.9735], ["Cl", "2i", 0.3028, 0.3949, 0.3679]]}}, "notes_on_the_results": {"notes": ["Through its 6 Cl, Cu shares edges with 2 Cu and 4 Mg. Through its 6 Cl, Mg shares edges with 2 Cu and 4 Mg.", "The strongest bonds, judged by their lengths, form layers, and the shortest contact between those is Cl–Cl at 3.65 Å.", "Started from a learned potential's guess instead, DFT relaxes the crystal into another form, with space group P-1 and 21.76 Å³ per atom, which is 12 meV per atom lower, and which the energy above the hull doesn't count. That form is antiferromagnetic, with moments of up to 0.61 μB within atomic spheres.", "Neighbours in that form: Cu has 6 Cl (2 at 2.29, 2 at 2.37 and 2 at 2.73 Å) [CuCl₆ octahedron, uneven bonds, angles 86 to 94°]. Mg has 6 Cl at 2.45 to 2.54 Å [MgCl₆ octahedron, angles 84 to 97°]. Cl1 has 1 Cu at 2.37 Å and 2 Mg at 2.49 and 2.54 Å. Cl2 has 2 Cu at 2.29 and 2.73 Å and 1 Mg at 2.45 Å. Cl3 has 3 Mg (1 at 2.48, 1 at 2.49 and 1 at 2.52 Å). The shortest Cu–Mg distance is 3.47 Å, Mg–Mg 3.60 Å and Cu–Cu 3.63 Å.", "In that form the strongest bonds, judged by their lengths, form layers, and the shortest contact between those is Cl–Cl at 3.59 Å.", "The other values and the later notes are of the crystal, and not of that form.", "The magnetic order is undecided, since the lowest states are too close to rank with confidence.", "Occupations of the d shells' natural orbitals, out of 1 for each spin, with U = 3 eV on Cu: Cu, majority 1.00 × 4, 0.99 and minority 1.00 × 4, 0.41.", "The electrons with a U may settle in several states, and this is the lowest that a search found in this cell."]}, "run_times": {"relaxation_and_ground_state": ["The learned potential PET-MAD, first guess at the structure, which DFT may not use (9 atoms): 16 s on 4 vCPUs (AMD EPYC).", "r²SCAN+U+rVV10 single point, 11 runs: from 8 s (9 atoms, 48 k-points, light settings) to 24 s (9 atoms, 60 k-points, spin-polarised) on 4 vCPUs (Intel Xeon), summing to 3.0 min.", "r²SCAN+U+rVV10 single point, 35 runs (spin-polarised): from 5 s (9 atoms, 120 k-points, light settings) to 61 s (36 atoms, 48 k-points, light settings) on 16 vCPUs, summing to 9.3 min.", "r²SCAN+U+rVV10 search for the lowest filling of the orbitals, 5 runs (spin-polarised, light settings): from 28 s to 3.5 min (both of those: 9 atoms, 16 k-points) on 4 vCPUs (Intel Xeon), summing to 6.4 min.", "r²SCAN+U+rVV10 relaxation, 13 runs (spin-polarised): from 9 s (9 atoms, 60 k-points, 2 steps) to 37 s (9 atoms, 120 k-points, 12 steps) on 16 vCPUs (Intel Xeon), summing to 5.5 min.", "r²SCAN+U+rVV10 single point with band energies, 2 runs (18 atoms, 120 k-points, spin-polarised): 17 s (bands at 22 k-points) and 2.7 min (bands at 146 k-points) on 16 vCPUs (Intel Xeon).", "Together these used 5.4 vCPU-hours."]}}